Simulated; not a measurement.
{"formula": "Ca3Rh3Si2", "space_group": "Pnma", "property": "plasma frequency and Fermi velocity", "method": {"name": "r²SCAN", "program": "The DFT code and BoltzTraP2 26.3.1", "known_error": "In our tests on 28 metals, its plasma frequencies missed the measured ones by 13% in the median and were mostly too high, most of all in the magnets Fe and FeSn, at 1.7 and 2.6 times the measured."}, "notes": ["BoltzTraP2 interpolated the bands from 432 irreducible k-points. The sums over the Fermi surface are at 300 K, without spin–orbit coupling. The plasma frequency is Drude's, unscreened. All electrons are taken to have one mean free path λ, which isn't calculated. Correlations that make electrons heavier are left out."], "structure": {"cell": {"a": 7.791, "b": 14.155, "c": 5.74}, "sites": [["Ca", "4c", 0.1733, 0.25, 0.0952], ["Ca", "8d", 0.0285, 0.1087, 0.6317], ["Rh", "4c", 0.3299, 0.25, 0.5502], ["Rh", "8d", 0.1586, 0.039, 0.1123], ["Si", "8d", 0.1262, 0.5972, 0.8722]], "relaxed_in": "r²SCAN", "starting_structure": "a calculated one from the Alexandria database"}, "values": {"plasma_frequency_eV": 2.61, "rms_fermi_velocity_1e5_m_per_s": 3.37, "resistivity_times_mean_free_path_1e-16_ohm_m2": 26.6, "lowest_plasma_frequency_eV": 1.73, "highest_plasma_frequency_eV": 3.71, "resistivity_times_mean_free_path_along_best_axis_1e-16_ohm_m2": 14.8, "resistivity_times_mean_free_path_along_worst_axis_1e-16_ohm_m2": 48.1}, "ground_state": {"method": "r²SCAN", "program": "dft", "energy_above_hull_meV_per_atom": 17, "magnetic_order": "none"}, "notes_on_the_results": {"notes": ["The plasma frequency is 3.71 eV along b, 1.91 along c and 1.73 along a, with a root mean square of 2.61. On their own k-mesh, these sums have 0.45 states per eV and atom at the Fermi level.", "The resistivity times λ is 14.8 × 10⁻¹⁶ Ω m² along b, 40.8 along c and 48.1 along a, with a harmonic mean of 26.6."]}, "run_times": {"this_property": ["r²SCAN single point with band energies, 7 runs (32 atoms, 105 k-points): from 39 s (bands at 30 k-points) to 3.0 min (bands at 320 k-points) on 16 vCPUs, summing to 13 min.", "BoltzTraP2, band interpolation and Boltzmann transport, 4 runs (32 atoms): from 2 s (12 bands, 30 irreducible k-points) to 4 s (13 bands, 432 irreducible k-points) on 4 vCPUs (AMD EPYC), summing to 11 s.", "Together these used 3.4 vCPU-hours."]}}